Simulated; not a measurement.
{"formula": "FrPb(CO3)F", "space_group": "P-6m2", "property": "band gap", "method": {"name": "HSE06, without phonons or spin–orbit coupling, but for the values that name the coupling", "program": "dft", "known_error": "In our tests on ten halides of Tl or Pb, HSE06 without spin–orbit coupling missed the measured gap by 0.3 eV on average, either way."}, "notes": ["The change that spin–orbit coupling makes to the gap is from HSE06 made self-consistent with it.", "In our tests on five halides of Tl or Pb, HSE06's gap with the coupling was 0.4 to 1.0 eV narrower than the measured one.", "The remaining notes are on the crystal's structure and ground state.", "Nearly all the compounds of Fr from which the hull is built are copies of like elements' compounds, so a missing competing phase is likelier than usual."], "structure": {"cell": {"a": 5.444, "c": 5.059}, "sites": [["Fr", "1a", 0, 0, 0], ["Pb", "1d", "1/3", "2/3", 0.5], ["C", "1f", "2/3", "1/3", 0.5], ["O", "3k", 0.8033, 0.1967, 0.5], ["F", "1c", "1/3", "2/3", 0]], "relaxed_in": "r²SCAN", "starting_structure": "a guess, made by putting other elements into another crystal's structure, with its cell estimated from like compounds, by learned potentials and a fit to DFT's volumes"}, "values": {"band_gap_eV": 4.6, "gap_type": "indirect", "valence_top_at": "H", "conduction_bottom_at": "A", "least_direct_gap_eV": 5.1, "least_direct_gap_at": "H", "band_gap_with_spin_orbit_eV": 4.04, "gap_type_with_spin_orbit": "direct, or nearly so", "least_direct_gap_with_spin_orbit_eV": 4.04}, "ground_state": {"method": "r²SCAN", "program": "dft", "energy_above_hull_meV_per_atom": 0, "band_gap_eV": 3.87, "band_gap_with_spin_orbit_eV": 3.31, "magnetic_order": "none"}, "run_times": {"this_property": ["HSE06 single point with band energies (7 atoms, 4×4×4 k-mesh, bands at 2 k-points): 12 s on 16 vCPUs (Intel Xeon).", "HSE06 single point (7 atoms, 36 k-points): 4 s on 16 vCPUs (AMD EPYC).", "HSE06+SOC single point (7 atoms, 36 k-points): 1.9 min on 16 vCPUs (Intel Xeon).", "Together these used 34 vCPU-minutes."]}}